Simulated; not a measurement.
{"formula": "Sc2Pd5Si3", "space_group": "Cmc2_1", "property": "relaxed structure and formation energy", "method": {"name": "r²SCAN", "program": "dft", "known_error": "On alloys and other crystals with few anions or none in our tests, it missed measured formation enthalpies by 0.05 eV per atom and volumes by 1.5% on average. Its competing phases and elements may have used any of our builds. Put on one zero, their energies agreed within 0.13 meV per atom in nine of ten, but about one magnetic run in fifty ended in another state."}, "notes": ["The hull is built from a list of measured and predicted phases of these elements, in the same method. Most of those were relaxed by a learned potential and then loosely by DFT, which in a few left the potential's cell as it was.", "In our tests the cohesive energies of 22 transition metals missed by 0.4 eV per atom on average, and a compound carries its elements' errors in proportion.", "The states at the Fermi level are averaged over about 0.1 eV.", "A label such as Sc1 counts that element's sites, in the structure's order.", "The formation energy is relative to hcp Sc (ferromagnetic in r²SCAN, unlike the real metal; the moments lower that metal by about 40 meV per Sc atom), fcc Pd (ferromagnetic in r²SCAN, unlike the real metal; the moments lower that metal by about 10 meV per Pd atom) and diamond Si.", "Our list of phases has no other structure of this formula, so none was compared."], "values": {"formation_energy_eV_per_atom": -0.846, "energy_above_hull_meV_per_atom": 56, "cohesive_energy_eV_per_atom": 5.1, "band_gap_eV": 0.0, "states_at_fermi_level_per_eV_per_atom": 0.46, "unenhanced_sommerfeld_coefficient_mJ_per_K2_per_mol_of_atoms": 1.08, "density_g_per_cm3": 7.51, "volume_Å3_per_atom": 15.63, "magnetic_order": "none", "dimensions_of_bonding": 3, "is_polar": true, "nearest_neighbours_Å": {"Pd–Si": 2.34, "Sc–Si": 2.71, "Sc–Pd": 2.82}, "neighbours": {"Sc1": "5 Si (1 at 2.71, 2 at 2.83 and 2 at 2.98 Å), 8 Pd at 2.82 to 3.14 Å and 2 Sc at 3.44 Å", "Sc2": "10 Pd at 2.82 to 3.31 Å and 6 Si at 3.04 to 3.31 Å", "Pd1": "3 Si (2 at 2.41 and 1 at 2.45 Å), 4 Sc (3 at 2.82 and 1 at 3.06 Å) and 3 Pd at 2.89 Å", "Pd2": "3 Si (1 at 2.46 and 2 at 2.58 Å), 6 Pd at 2.78 to 2.90 Å and 3 Sc (2 at 2.97 and 1 at 3.15 Å)", "Pd3": "4 Si (1 at 2.34, 1 at 2.40 and 2 at 2.44 Å), 3 Pd (1 at 2.78 and 2 at 2.83 Å) and 3 Sc (2 at 2.87 and 1 at 2.95 Å)", "Pd4": "4 Si (1 at 2.49, 1 at 2.54 and 2 at 2.63 Å), 3 Pd (1 at 2.78 and 2 at 2.90 Å) and 3 Sc (2 at 3.14 and 1 at 3.31 Å) [2 more Pd at 3.31 Å]", "Pd5": "4 Si (1 at 2.49, 1 at 2.51 and 2 at 2.56 Å), 3 Pd (1 at 2.78 and 2 at 2.89 Å) and 5 Sc (2 at 2.90, 1 at 3.07 and 2 at 3.11 Å) [distorted cuboctahedron]", "Si1": "6 Pd at 2.40 to 2.63 Å and 3 Sc (1 at 2.71 and 2 at 3.07 Å)", "Si2": "7 Pd at 2.34 to 2.58 Å and 3 Sc (2 at 3.04 and 1 at 3.31 Å)", "Si3": "5 Pd at 2.41 to 2.54 Å and 5 Sc (2 at 2.83, 2 at 2.98 and 1 at 3.20 Å)"}, "shortest_distances_of_other_pairs_Å": {"Si–Si": 3.58}, "lowest_mixture_of_other_formulas": [{"formula": "Sc5Pd9Si7", "space_group": "P-6", "share_of_atoms": 0.735, "formation_energy_eV_per_atom": -0.944, "structure_is_by_analogy": true}, {"formula": "ScPd5Si", "space_group": "P4/mmm", "share_of_atoms": 0.175, "formation_energy_eV_per_atom": -0.844, "structure_is_from": "Alexandria"}, {"formula": "Pd2Si", "space_group": "P-62m", "share_of_atoms": 0.09, "formation_energy_eV_per_atom": -0.683, "structure_is_from": "the Materials Project"}], "energy_above_that_mixture_meV_per_atom": 56}, "structure": {"cell": {"a": 4.077, "b": 23.311, "c": 6.577}, "sites": [["Sc", "4a", 0, 0.0217, 0], ["Sc", "4a", 0, 0.3256, 0.0243], ["Pd", "4a", 0, 0.0948, 0.613], ["Pd", "4a", 0, 0.2011, 0.8396], ["Pd", "4a", 0, 0.2176, 0.2587], ["Pd", "4a", 0, 0.3759, 0.4954], ["Pd", "4a", 0, 0.4462, 0.8377], ["Si", "4a", 0, 0.1147, 0.2467], ["Si", "4a", 0, 0.2709, 0.5596], ["Si", "4a", 0, 0.4515, 0.2165]], "relaxed_in": "r²SCAN", "before_relaxation": {"source": "a calculated one from the Alexandria database", "space_group": "Cmc2_1", "cell": {"a": 4.109, "b": 23.551, "c": 6.564}, "sites": [["Sc", "4a", 0, 0.0218, 0], ["Sc", "4a", 0, 0.3257, 0.0324], ["Pd", "4a", 0, 0.0953, 0.6162], ["Pd", "4a", 0, 0.2005, 0.8483], ["Pd", "4a", 0, 0.2182, 0.2722], ["Pd", "4a", 0, 0.3771, 0.49], ["Pd", "4a", 0, 0.4458, 0.8374], ["Si", "4a", 0, 0.1154, 0.2424], ["Si", "4a", 0, 0.2729, 0.5727], ["Si", "4a", 0, 0.4531, 0.2144]]}}, "notes_on_the_results": {"notes": ["DFT reaches this structure both by itself and after a learned potential has taken the relaxation's first steps. No distortion of lower symmetry was looked for, except any that an order of spins or orbitals brings, so the crystal may be unstable against one.", "No lower state came from starting with parallel or opposed spins."]}, "run_times": {"relaxation_and_ground_state": ["The learned potential PET-MAD, first guess at the structure, which DFT may not use (20 atoms): 12 s on 4 vCPUs (Intel Xeon).", "r²SCAN single point, 3 runs (20 atoms): from 37 s (36 k-points, spin-polarised) to 52 s (120 k-points, light settings) on 4 vCPUs (Intel Xeon), summing to 2.4 min.", "r²SCAN single point, 10 runs: from 19 s (20 atoms, 192 k-points, light settings) to 6.5 min (40 atoms, 96 k-points, spin-polarised, light settings) on 16 vCPUs (Intel Xeon), summing to 13 min.", "r²SCAN relaxation, 2 runs (20 atoms): 23 s (60 k-points, 4 steps) and 2.4 min (120 k-points, 12 steps) on 16 vCPUs (Intel Xeon).", "r²SCAN single point with band energies (20 atoms, 144 k-points, bands at 168 k-points): 62 s on 16 vCPUs (Intel Xeon).", "Together these used 4.7 vCPU-hours."]}}